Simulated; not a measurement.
{"formula": "Sr2PdHfO6", "space_group": "P2_1/c", "property": "spin–orbit splittings at the band edges", "method": {"name": "r²SCAN with spin–orbit coupling", "program": "dft", "known_error": "In our tests on 11 semiconductors with no atom heavier than tellurium, r²SCAN's split-off energies were typically 5% under the measured ones (in Carrier and Wei, arXiv:cond-mat/0403409), while its gaps are usually too narrow, and its spin splittings have had only one test against measurement (Sakano et al., arXiv:1205.3005)."}, "notes": ["The bands, and so the gap, were made self-consistent with spin–orbit coupling, with no atom moved.", "The crystal has an inversion, which with time reversal keeps every level twofold, so no band's spins are split.", "Coordinates of k are in the reciprocal axes of the conventional cell.", "The remaining notes are on the crystal's structure and ground state.", "In our tests on compounds of Rh, Ir, Pd, Pt or Au with oxygen or a halogen, the gap in r²SCAN was typically 30 to 50% narrower than HSE06's, which may itself be too wide."], "structure": {"cell": {"a": 5.676, "b": 5.649, "c": 9.799, "beta": 125.29}, "sites": [["Sr", "4e", 0.2455, 0.0182, 0.749], ["Pd", "2a", 0, 0, 0], ["Hf", "2d", 0.5, 0, 0.5], ["O", "4e", 0.1927, 0.2285, 0.4714], ["O", "4e", 0.2412, 0.7218, 0.4706], ["O", "4e", 0.3019, 0.0061, 0.2463]], "relaxed_in": "r²SCAN", "starting_structure": "a guess, made by putting other elements into another crystal's structure, and relaxing or resizing it with learned potentials"}, "values": {"r²SCAN_gap_without_the_coupling_eV": 1.7, "r²SCAN_gap_with_the_coupling_eV": 1.66, "valence_top_at": "zone-boundary point k = (0.5, 0.5, −0.5)", "conduction_bottom_at": "Γ", "valence_spin_splitting_meV": 0, "valence_spin_splitting_coefficient_α_eV_Å": 0, "conduction_spin_splitting_meV": 0, "conduction_spin_splitting_coefficient_α_eV_Å": 0}, "ground_state": {"method": "r²SCAN", "program": "dft", "energy_above_hull_meV_per_atom": 0, "magnetic_order": "none"}, "notes_on_the_results": {"notes": ["Without the coupling, neither edge is a threefold level that lies clear of the other bands, so no split-off energy is given."]}, "run_times": {"this_property": ["r²SCAN+SOC single point with band energies (20 atoms, 36 k-points, with a search for the band edges over many further k-points): 22 s on 16 vCPUs (AMD EPYC)."]}}